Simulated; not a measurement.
{"formula": "Y2Sc6O", "space_group": "I4/mmm", "property": "electric field gradients and quadrupole couplings", "method": {"name": "r²SCAN", "program": "dft", "known_error": "In our tests on 74 crystals, none a known magnet or with a U, 83 quadrupole couplings lay typically 10% from the measured ones, but small ones can be far off, and in four salts with nearly degenerate d orbitals Fe's Mössbauer splittings were mostly 1.6 to 3 times too large."}, "notes": ["The gradients are for atoms at rest. Vzz is the tensor's principal value of largest size. A coupling is the size of eQVzz/h, for the isotope's tabulated quadrupole moment Q (Stone, IAEA, INDC(NDS)-0833, 2021). A site's number counts its element's sites in the structure's order.", "The gradients are those of the magnetic state, whose order, uneven filling of the orbitals or slight distortion can give a site a gradient or an asymmetry that the structure's symmetry forbids. Where it makes a site's atoms differ, the largest is given. An NQR line leaves out the hyperfine field of that order, which would split it.", "The remaining notes are on the crystal's structure and ground state.", "r²SCAN can give a metal moments that are too large, or that the real one lacks, and can choose the wrong order."], "caution": "Some of these results are doubtful; see the notes after them.", "structure": {"cell": {"a": 7.313, "c": 8.018}, "sites": [["Y", "4d", 0, 0.5, 0.25], ["Sc", "4e", 0, 0, 0.2865], ["Sc", "8h", 0.2158, 0.2158, 0], ["O", "2a", 0, 0, 0]], "relaxed_in": "r²SCAN", "starting_structure": "a calculated one from the Alexandria database"}, "values": {"sites": {"Y": {"Vzz_1e21_V_per_m2": 0.13, "asymmetry": 0.0}, "Sc1": {"Vzz_1e21_V_per_m2": -0.92, "asymmetry": 0.0, "Vzz_axis": "along c (towards a neighbouring O)", "isotope": "45Sc", "quadrupole_coupling_size_MHz": 4.9, "highest_NQR_line_MHz": 1.05}, "Sc2": {"Vzz_1e21_V_per_m2": -2.0, "asymmetry": 0.74, "Vzz_axis": "at right angles to c (towards a neighbouring O)", "isotope": "45Sc", "quadrupole_coupling_size_MHz": 10.7, "highest_NQR_line_MHz": 2.15}, "O": {"Vzz_1e21_V_per_m2": 0.91, "asymmetry": 0.0, "isotope": "17O", "quadrupole_coupling_size_MHz": 0.566, "highest_NQR_line_MHz": 0.17}}}, "ground_state": {"method": "r²SCAN", "program": "dft", "energy_above_hull_meV_per_atom": 112, "magnetic_order": "antiferromagnetic", "kind_of_order_is_decided_in_this_method": false}, "notes_on_the_results": {"notes": ["At Y and O, a coarser mesh of k-points may change the gradient by up to a quarter, or by 0.04 × 10²¹ V/m² where it is small.", "The remaining notes are on the crystal's structure and ground state.", "The crystal's relaxation began in space group Fm-3m with 9 atoms in the primitive cell, and didn't keep that symmetry.", "The magnetic order is undecided, since a start with parallel spins from this structure ends lower.", "Against the structure on which the magnetic orders were first compared, the lowest one's relaxation strains the crystal by up to 16.7% and shifts atoms by up to 0.46 Å.", "Relaxed from the crystal's structure, a start with parallel spins ends as low or lower, so the magnetic order is in doubt."]}, "run_times": {"this_property": ["r²SCAN single point with electric field gradients, 2 runs (18 atoms, spin-polarised): 35 s (200 k-points) and 58 s (432 k-points) on 16 vCPUs (AMD EPYC)."]}}